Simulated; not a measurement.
{"formula": "V6O5F19", "space_group": "Cm", "property": "orbital make-up of the electronic states", "method": {"name": "r²SCAN+U+rVV10 (U = 1 eV on V), with Löwdin's projections of the states", "program": "our DFT code", "known_error": "In our tests on eleven compounds of Cr to Ni, VASP's U, which acts on other orbitals than our DFT code's, gave the d states 1 to 9 points more of the valence edge, in one made the lowest empty state another band's, and moved the d states' centre up by up to 0.4 eV and the anion's p down by up to 0.6 in the five where those were compared, while another choice of orbitals often changes a share by 10 to 60% of itself."}, "notes": ["Our DFT code projects the states on free atoms' orbitals, made orthogonal by Löwdin's method, and our own script averages over energy, so counts and shares are approximate.", "A shell's centre is the mean energy of the middle 80% of its filled states, over all its element's atoms, and its marks are the means around their 10% and 90% points. Its count includes its share of the bonds, so a formally empty shell has one too.", "What a shell has below the lowest energy that is counted, as in the 2s bands of N, O and F, is left out, so its count can be short.", "Energies are from the valence-band top, and states are counted down to −12 eV. A shell may have gaps between its marks, so its centre is a mean and needn't be a level. Weight in a distant band can pull a mark far out, and the centre too.", "The U lowers the filled states of the shell that it acts on and raises the empty ones, so these figures depend on its size.", "The shares of the highest filled and the lowest empty state are means over any states that are degenerate with them. Those within 0.3 eV can differ, since a flatter band nearby can outweigh that state.", "The rest of the states lies in shells that aren't named, such as most elements' outer s, or in no orbital, as between the atoms. Most metals' empty p shells aren't projected on, so their neighbours' counts and shares take in part of that weight.", "The remaining notes are on the crystal's structure and ground state.", "In our tests on five chlorides and bromides, the gap in r²SCAN with a U was up to 1.5 eV too narrow. We have tested no fluoride, whose gap may be several eV too narrow.", "r²SCAN+U+rVV10 can choose the wrong magnetic order, or give one to a crystal that really has none.", "A U can give moments to a compound with one d electron that really has none, as it does the metal SrVO₃, and VO₂, whose ions really pair."], "caution": "The crystal's structure or ground state is in some doubt; see the notes after the results.", "structure": {"cell": {"a": 5.469, "b": 23.8, "c": 5.479, "beta": 91.06}, "sites": [["V", "2a", 0, 0, 0], ["V", "2a", 0.4745, 0, 0.5254], ["V", "4b", 0.0445, 0.1667, 0.544], ["V", "4b", 0.4935, 0.1667, 0.0471], ["O", "2a", 0.269, 0, 0.7275], ["O", "4b", 0.2508, 0.1664, 0.7552], ["O", "4b", 0.2924, 0.1665, 0.2548], ["F", "2a", 0.2608, 0, 0.2423], ["F", "2a", 0.751, 0, 0.7349], ["F", "2a", 0.7695, 0, 0.2287], ["F", "4b", 0.0175, 0.2631, 0.962], ["F", "4b", 0.0215, 0.4035, 0.964], ["F", "4b", 0.0228, 0.072, 0.9634], ["F", "4b", 0.0236, 0.0964, 0.4597], ["F", "4b", 0.0238, 0.4292, 0.4678], ["F", "4b", 0.028, 0.2371, 0.4603], ["F", "4b", 0.2729, 0.3328, 0.2145], ["F", "4b", 0.2729, 0.333, 0.7098]], "relaxed_in": "r²SCAN+U+rVV10 (U = 1 eV on V)", "starting_structure": "a calculated one from the Materials Project"}, "values": {"filled_shells": {"V 3d": {"electrons_per_atom": 2.7, "centre_eV": -4.67, "lower_mark_eV": -6.0, "upper_mark_eV": -2.2}, "O 2p": {"electrons_per_atom": 4.5, "centre_eV": -3.38, "lower_mark_eV": -5.5, "upper_mark_eV": -1.7}, "F 2p": {"electrons_per_atom": 5.4, "centre_eV": -3.73, "lower_mark_eV": -5.6, "upper_mark_eV": -2.3}}, "shares_within_0.3_eV_of_the_valence_band_top_percent": {"V 3d": 73, "F 2p": 24, "O 2p": 1, "the rest": 2}, "shares_within_0.3_eV_of_the_conduction_band_bottom_percent": {"V 3d": 75, "F 2p": 16, "O 2p": 7, "the rest": 2}, "shares_of_the_highest_filled_state_percent": {"V 3d": 71, "F 2p": 25, "O 2p": 3, "the rest": 2}, "shares_of_the_lowest_empty_state_percent": {"V 3d": 78, "F 2p": 21, "the rest": 1}}, "ground_state": {"method": "r²SCAN+U+rVV10", "program": "our DFT code", "energy_above_hull_meV_per_atom": 15, "magnetic_order": "antiferromagnetic"}, "notes_on_the_results": {"notes": ["The remaining notes are on the crystal's structure and ground state.", "The crystal's relaxation began in space group P1 with 30 atoms in the primitive cell, and ended within 0.03 Å of the higher symmetry of space group Cm.", "The electrons with a U may settle in several states, and this is the lowest that a search found in this cell."]}, "run_times": {"this_property": ["Our DFT code, r²SCAN+U+rVV10 single point with density of states (60 atoms, 48 k-points, 320-point k-mesh for the density of states, spin-polarised): 31 min on 16 vCPUs (AMD EPYC)."]}}